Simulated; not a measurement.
{"formula": "Sn3(AsO4)F3", "space_group": "R3", "property": "Bader charges", "method": {"name": "r²SCAN, with Bader's analysis of the density", "program": "our DFT code", "known_error": "In our tests on over 100 crystals, our DFT code's and VASP's mean charges of an element differed by 0.01 e in the median, and by about 0.3 e at most, in perchlorates, where our DFT code's match a calculation with all the electrons."}, "notes": ["A Bader charge is not an oxidation state: in a salt it's usually smaller, and in an alloy it also counts how the atoms share the space.", "Our own script averages the atoms' charges, and gives any maximum of the density on a bond between two like atoms of a non-metal or metalloid to those atoms.", "The values leave out spin–orbit coupling.", "The remaining notes are on the crystal's structure and ground state.", "The gap in r²SCAN is typically 20 to 30% too narrow, by our tests."], "values": {"mean_charges_e": {"Sn": 1.53, "As": 2.83, "O": -1.26, "F": -0.8}, "mean_basin_volumes_Å3": {"Sn": 27.4, "As": 7.6, "O": 16.3, "F": 15.8}}, "structure": {"cell": {"a": 12.159, "c": 4.744}, "sites": [["Sn", "9b", 0.0938, 0.5454, 0], ["As", "3a", 0, 0, 0.8371], ["O", "3a", 0, 0, 0.4778], ["O", "9b", 0.0544, 0.1515, 0.9385], ["F", "9b", 0.1295, 0.3977, 0.0729]], "relaxed_in": "r²SCAN", "starting_structure": "a calculated one from the Alexandria database"}, "ground_state": {"method": "r²SCAN", "program": "our DFT code", "energy_above_hull_meV_per_atom": 163, "magnetic_order": "none"}, "run_times": {"this_property": ["Our DFT code, r²SCAN single point with Bader charges (11 atoms, 200 k-points): 23 s on 4 vCPUs (AMD EPYC)."]}}